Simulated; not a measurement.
{"formula": "YSc4Pd5", "space_group": "P4/mmm", "property": "orbital make-up of the electronic states", "method": {"name": "r²SCAN, with Löwdin's projections of the states", "program": "our DFT code", "known_error": "In our tests on 61 crystals, our DFT code and VASP agreed within 0.05 eV on a centre and 1 point on a share nine times in ten, but another choice of orbitals often changes a share by 10 to 60% of itself, and typically moves a centre by 0.1 eV, or by 0.3 for an early metal's d and 0.7 for a metal's p."}, "notes": ["Our DFT code projects the states on free atoms' orbitals, made orthogonal by Löwdin's method, and our own script averages over energy, so counts and shares are approximate.", "A shell's centre is the mean energy of the middle 80% of its filled states, over all its element's atoms, and its marks are the means around their 10% and 90% points. Its count includes its share of the bonds, so a formally empty shell has one too.", "Energies are from the Fermi level, and states are counted down to −12 eV, or −17 for Y 4d and Sc 3d. A shell may have gaps between its marks, so its centre is a mean and needn't be a level. Weight in a distant band can pull a mark far out, and the centre too.", "Densities of states are of both spins, and are converged to about 5%, except beside narrow peaks and in dips. Those at the Fermi level are averaged over about 0.1 eV, so beside a steep edge they take in its tail.", "The rest of the states lies in shells that aren't named, such as most elements' outer s, or in no orbital, as between the atoms. Most metals' empty p shells aren't projected on, so their neighbours' counts and shares take in part of that weight.", "The d shells of Y and Sc are wide enough to take in part of the neighbours' states, so their weight in the filled states and at the Fermi level can be too high."], "structure": {"cell": {"a": 3.339, "c": 16.624}, "sites": [["Y", "1a", 0, 0, 0], ["Sc", "2g", 0, 0, 0.2085], ["Sc", "2g", 0, 0, 0.4031], ["Pd", "1d", 0.5, 0.5, 0.5], ["Pd", "2h", 0.5, 0.5, 0.1177], ["Pd", "2h", 0.5, 0.5, 0.3085]], "relaxed_in": "r²SCAN", "starting_structure": "a calculated one from the Alexandria database"}, "values": {"filled_shells": {"Y 4d": {"electrons_per_atom": 2.0, "centre_eV": -2.35, "lower_mark_eV": -4.4, "upper_mark_eV": -0.3}, "Sc 3d": {"electrons_per_atom": 1.7, "centre_eV": -2.46, "lower_mark_eV": -4.5, "upper_mark_eV": -0.3}, "Pd 4d": {"electrons_per_atom": 9.3, "centre_eV": -3.66, "lower_mark_eV": -4.5, "upper_mark_eV": -2.6}}, "states_at_the_fermi_level_per_eV_per_atom": 0.52, "mean_states_per_eV_per_atom_in_ranges_from_the_fermi_level": {"−1.5 to 0 eV": 0.48, "−0.3 to 0 eV": 0.53, "0 to 0.3 eV": 0.62, "0 to 1.5 eV": 1.08}, "shares_at_the_fermi_level_percent": {"Sc 3d": 47, "Pd 4d": 14, "Y 4d": 12, "the rest": 28}, "states_at_the_fermi_level_per_eV_per_atom_of_its_element": {"Y 4d": 0.6, "Sc 3d": 0.61, "Pd 4d": 0.14}}, "ground_state": {"method": "r²SCAN", "program": "our DFT code", "energy_above_hull_meV_per_atom": 9, "magnetic_order": "none"}, "notes_on_the_results": {"notes": ["Within 1.5 eV of the Fermi level the density of states, per eV and atom and averaged over about 0.1 eV, is highest (1.59) at +1.05 eV. Within 1.5 eV of the Fermi level it is lowest (0.38) at the lower end of that range."]}, "run_times": {"this_property": ["Our DFT code, r²SCAN single point with density of states (10 atoms, 363 k-points, 1,600-point k-mesh for the density of states): 20 s on 16 vCPUs (AMD EPYC)."]}}